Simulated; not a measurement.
{"formula": "Ti4GeSi7", "space_group": "I2_12_12_1", "property": "lattice thermal conductivity", "of": {"temperature_K": 600}, "method": {"name": "the phonons' Boltzmann equation with three-phonon, four-phonon and isotope scattering but none by electrons, and wave-like tunnelling between branches, on forces from r²SCAN", "program": "The DFT code, phono3py 4.13 and FourPhonon 1.3, with our own scripts for the force constants", "known_error": "In our test on six metals, against the lattice's part in published calculations that have the electrons' scattering, three came within 15% and three were about 2 to 4 times too high, and four carbides and nitrides that we checked for their high values were 4 to 9 times too high."}, "notes": ["The conductivity is the ordered model's. Scattering by disorder is left out, so the disordered alloy's may be several times lower, above all where it mixes unlike masses.", "The conductivity is a mean over directions, for the perfect lattice as it is at 0 K, whether or not that survives to this temperature.", "The force constants were fitted to the forces in 70 randomly displaced supercells, without the long-range forces of Born charges, which need a gap.", "In r²SCAN the crystal has no gap, or one of under 0.1 eV. Heat that electrons carry, which is most of a good metal's, is left out, and so is their scattering of phonons. In our test, InAs, InSb and black phosphorus, whose calculated gaps are under 0.1 eV, came within 13% of their measured conductivities. Cu, TiC and θ-TaN came within 15% of the lattice's part in published calculations that have that scattering, but W was 4 times as high. Al was about 2 to 3.5 times as high as published even without it. TiN, HfN, TaC and NbC, which were checked for their high values, were 4 to 9 times as high as published lattice parts.", "The strongest bonds set the cubic forces' share, which says little of a loosely held atom.", "The carriers' medians are weighted by the heat that each mode carries, and that of the free path needn't be the product of the other two. These medians follow whichever modes still carry the heat, so more scattering can raise them.", "Branches are counted from the lowest at each wavevector.", "The phonons' mesh has 250 wavevectors, and a listed mode's share of the heat is that of all its equivalent wavevectors together. The modes nearest Γ also stand for the longer waves that the mesh misses, so their shares, and those of the lowest frequencies, depend on the mesh.", "Tunnelling between branches is in the conductivity, and is left out of the shares of the heat and of the medians. Tunnelling isn't calculated again for any figure in grains, with one isotope or without four-phonon scattering.", "The grains' walls are taken to scatter every phonon.", "The heat capacity and the diffusivity too are the vibrations' alone.", "The supercells' electrons are smeared by 0.2 eV, which weakens any anomaly that comes from the Fermi surface.", "Wavevectors q are in the reciprocal axes of the conventional cell."], "caution": "Some of these results are doubtful; see the notes after them.", "structure": {"cell": {"a": 8.28, "b": 8.553, "c": 9.618}, "sites": [["Ti", "4a", 0.2494, 0, 0.25], ["Ti", "4b", 0.25, 0.5006, 0], ["Ti", "4c", 0, 0.25, 0.3747], ["Ti", "4c", 0, 0.25, 0.8766], ["Ge", "4a", 0.5862, 0, 0.25], ["Si", "4a", 0.9164, 0, 0.25], ["Si", "8d", 0.0894, 0.0015, 0.0031], ["Si", "8d", 0.1624, 0.2509, 0.1257], ["Si", "8d", 0.1633, 0.2461, 0.6218]], "relaxed_in": "r²SCAN", "starting_structure": "an ordered model of a disordered alloy, made by putting other elements into a structure from the Materials Project or the Crystallography Open Database and relaxing it with the learned potential PET-OMat"}, "values": {"conductivity_W_per_m_K": 5.8, "conductivity_by_axis_W_per_m_K": {"a": 5.3, "b": 7.2, "c": 5.0}, "isotopically_pure_conductivity_W_per_m_K": 5.9, "conductivity_in_100_nm_grains_W_per_m_K": 3.9, "lattice_thermal_diffusivity_mm2_per_s": 2.1, "isochoric_heat_capacity_MJ_per_m3_K": 2.81, "heat_carriers": {"median_free_path_nm": 45, "median_speed_km_per_s": 4.4, "median_lifetime_ps": 7.4, "percent_of_heat_capacity_that_carries_half_the_heat": 0.33}, "frequency_below_which_heat_is_carried_cm-1": {"50%": 83, "90%": 223}, "percent_of_heat_by_frequency_cm-1": {"0 to 50": 26, "50 to 100": 41, "100 to 150": 17, "150 to 200": 4, "200 to 250": 5, "250 to 300": 4, "over 300": 3}, "percent_of_heat_by_branch": {"1": 38, "2": 20, "3": 25, "4": 1, "5": 0, "6": 1, "7 to 72": 16}, "modes_that_carry_the_most_heat": [{"branch": 1, "at": "q = (1/5, 0, 0)", "equivalent_wavevectors": 2, "frequency_cm-1": 34, "speed_km_per_s": 4.1, "lifetime_ps": 100, "percent_of_heat": 6.6}, {"branch": 1, "at": "q = (0, 1/5, 0)", "equivalent_wavevectors": 2, "frequency_cm-1": 32, "speed_km_per_s": 4.0, "lifetime_ps": 93, "percent_of_heat": 5.6}, {"branch": 3, "at": "q = (1/5, 1/5, 0)", "equivalent_wavevectors": 4, "frequency_cm-1": 86, "speed_km_per_s": 7.3, "lifetime_ps": 12, "percent_of_heat": 4.2}, {"branch": 3, "at": "q = (1/5, 1/5, 1/5)", "equivalent_wavevectors": 8, "frequency_cm-1": 100, "speed_km_per_s": 6.9, "lifetime_ps": 7.4, "percent_of_heat": 3.8}, {"branch": 3, "at": "q = (0, 1/5, 0)", "equivalent_wavevectors": 2, "frequency_cm-1": 73, "speed_km_per_s": 9.1, "lifetime_ps": 11, "percent_of_heat": 3.2}, {"branch": 3, "at": "q = (0, 1/5, 1/5)", "equivalent_wavevectors": 4, "frequency_cm-1": 88, "speed_km_per_s": 7.9, "lifetime_ps": 8.5, "percent_of_heat": 3.2}, {"branch": 1, "at": "q = (1/5, 0, 1/5)", "equivalent_wavevectors": 4, "frequency_cm-1": 48, "speed_km_per_s": 4.5, "lifetime_ps": 26, "percent_of_heat": 3.1}, {"branch": 1, "at": "q = (0, 0, 1/5)", "equivalent_wavevectors": 2, "frequency_cm-1": 33, "speed_km_per_s": 4.8, "lifetime_ps": 42, "percent_of_heat": 2.9}], "heat_capacity_weighted_anharmonic_linewidth_percent_of_frequency": 1.1, "cubic_forces_at_classical_thermal_displacements_percent_of_harmonic": 21, "four_phonon_percent_of_heat_carrying_phonons_scattering": 9, "tunnelling_percent_of_conductivity": 13}, "ground_state": {"method": "r²SCAN", "program": "dft", "energy_above_hull_meV_per_atom": 45, "magnetic_order": "none"}, "notes_on_the_results": {"notes": ["Its phonons live so long that scattering by electrons, which is left out, may well dominate. So the conductivity may be several times too high, and fall too fast with temperature.", "The conductivity would be 12% higher without four-phonon scattering, and unchanged in the relaxation-time approximation.", "Our own correction for the longest sound waves, which phono3py's mesh samples poorly, gives 18% of the conductivity.", "A separate calculation of its harmonic spectrum, by frozen waves, found no imaginary mode at its own wavevectors."]}, "run_times": {"this_property": ["Drawing of randomly displaced supercells: 2 s on 4 vCPUs (AMD EPYC).", "r²SCAN single point, 74 runs: from 23 s (96 atoms, 2×2×2 k-mesh) to 2.4 min (120 atoms, 36 k-points) on 16 vCPUs (AMD EPYC), summing to 64 min.", "phono3py and FourPhonon, phonon Boltzmann transport with three-phonon scattering and randomly sampled four-phonon processes, after a fit of force constants to given forces (24 atoms, 250 three-phonon q-points): 6.2 min on 16 vCPUs (AMD EPYC).", "Together these used 19 vCPU-hours."]}}